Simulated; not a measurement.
{"formula": "V2Si", "space_group": "Pnma", "property": "surface energy and work function", "of": {"face": "(1 0 0)", "termination": "Si, with V at 0.80 Å beneath it as cut"}, "method": {"name": "r²SCAN on a slab", "program": "dft", "known_error": "In our r²SCAN tests on four faces of Fe and Ni, work functions were 0.25 to 1.0 eV too low, and Fe's mean surface energy matched measurement; other magnets' are untested."}, "notes": ["The slab was started in the crystal's magnetic order, and no other was tried at the face.", "The surface stress is rough: in our test on one face of a metal, it went from 0.8 to 1.9 N/m with the mesh and the thickness.", "The moments are sizes, for each element's outermost atoms, however deep those lie. Each is within a sphere whose radius is about 0.4 of its atom's shortest bond, so a change in that bond at the face changes the value by that alone.", "The cut isn't flat, but goes round some atoms.", "The cut breaks 31.6 V–Si (2.43 to 2.71 Å) and 23.7 V–V (2.70 to 3.26 Å) bonds per nm², for the two new faces together.", "The slab is bare and stoichiometric. A learned potential (PET-OMat) chose its cut and starting positions, from which r²SCAN relaxed it. A reconstruction may have been missed, and no other thickness was tried."], "caution": "The crystal's structure or ground state is in some doubt; see the notes after the results.", "values": {"surface_energy_J_per_m2": 2.78, "work_function_eV": 4.68, "tensile_surface_stress_averaged_over_directions_N_per_m": 2.5, "outer_atoms_move_out_from_slab_middle_A": {"Si": 0.05}, "moment_within_spheres_of_topmost_atoms_μB": {"V": 1.62}, "their_moment_within_spheres_in_the_crystal_μB": {"V": 0.69}}, "structure": {"cell": {"a": 6.313, "b": 3.231, "c": 7.825}, "sites": [["V", "4c", 0.0537, 0.25, 0.1751], ["V", "4c", 0.1315, 0.25, 0.5657], ["Si", "4c", 0.2409, 0.25, 0.864]], "relaxed_in": "r²SCAN", "starting_structure": "a calculated one from the Alexandria database", "slab": {"atoms": 24, "thickness_A": 12.6, "surface_cell": {"a": 3.23, "b": 7.83, "gamma": 90.0}}}, "ground_state": {"method": "r²SCAN", "program": "dft", "energy_above_hull_meV_per_atom": 40, "magnetic_order": "antiferromagnetic"}, "notes_on_the_results": {"notes": ["The remaining notes are on the crystal's structure and ground state.", "DFT often gives a metal weak moments that the real one lacks, so this one's may not be real."]}, "run_times": {"this_property": ["The learned potential PET-OMat, first guess at the structure, which DFT may not use (12 atoms): 14 s on 4 vCPUs (AMD EPYC).", "The learned potential PET-OMat, screening and relaxations of candidate slabs, 4 runs (at most 96 atoms): from 60 s (1 face) to 3.3 min (14 faces) on 16 vCPUs (AMD EPYC), summing to 6.5 min.", "r²SCAN relaxation in a fixed cell, 3 runs (spin-polarised, cell with vacuum): from 64 s (24 atoms, 72 k-points, 5 steps) to 3.5 min (36 atoms, 48 k-points, 6 steps) on 16 vCPUs (AMD EPYC), summing to 6.3 min.", "r²SCAN single point, 6 runs (spin-polarised): from 50 s (12 atoms, 1,309 k-points) to 2.9 min (36 atoms, 102 k-points, cell with vacuum) on 16 vCPUs, summing to 9.4 min.", "Together these used 5.9 vCPU-hours.", "These runs were for 3 cuts of its faces together."]}}